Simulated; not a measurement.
{"formula": "Mg6Co2In", "space_group": "Immm", "property": "orbital make-up of the electronic states", "method": {"name": "r²SCAN, with Löwdin's projections of the states", "program": "our DFT code", "known_error": "In our tests on 61 crystals, our DFT code and VASP agreed within 0.05 eV on a centre and 1 point on a share nine times in ten, but another choice of orbitals often changes a share by 10 to 60% of itself, and typically moves a centre by 0.1 eV, or by 0.3 for an early metal's d and 0.7 for a metal's p."}, "notes": ["Our DFT code projects the states on free atoms' orbitals, made orthogonal by Löwdin's method, and our own script averages over energy, so counts and shares are approximate.", "A shell's centre is the mean energy of the middle 80% of its filled states, over all its element's atoms, and its marks are the means around their 10% and 90% points. Its count includes its share of the bonds, so a formally empty shell has one too.", "Energies are from the Fermi level, and states are counted down to −12 eV, or −17 for In 5s and In 5p. A shell may have gaps between its marks, so its centre is a mean and needn't be a level. Weight in a distant band can pull a mark far out, and the centre too.", "Densities of states are of both spins, and are converged to about 5%, except beside narrow peaks and in dips. Those at the Fermi level are averaged over about 0.1 eV, so beside a steep edge they take in its tail.", "These states are calculated without spin–orbit coupling, which would split In 5p.", "The remaining notes are on the crystal's structure and ground state.", "r²SCAN puts the magnetic metals Cr, Fe and Co too low in energy beside many of their compounds, so one that has been made can seem unstable, most of all where that element is among its competing phases.", "r²SCAN can give a metal moments that are too large, or that the real one lacks, and can choose the wrong order."], "caution": "Some of these results are doubtful; see the notes after them.", "values": {"filled_shells": {"Co 3d": {"electrons_per_atom": 8.1, "centre_eV": -1.94, "lower_mark_eV": -3.4, "upper_mark_eV": -0.6}, "In 5s": {"electrons_per_atom": 1.7, "centre_eV": -5.96, "lower_mark_eV": -7.8, "upper_mark_eV": -2.2}, "In 5p": {"electrons_per_atom": 3.7, "centre_eV": -2.64, "lower_mark_eV": -5.1, "upper_mark_eV": -0.6}}, "states_at_the_fermi_level_per_eV_per_atom": 0.39, "mean_states_per_eV_per_atom_in_ranges_from_the_fermi_level": {"−1.5 to 0 eV": 0.68, "−0.3 to 0 eV": 0.41, "0 to 0.3 eV": 0.39, "0 to 1.5 eV": 0.46}, "shares_at_the_fermi_level_percent": {"Co 3d": 39, "In 5p": 17, "In 5s": 1, "the rest": 43}, "states_at_the_fermi_level_per_eV_per_atom_of_its_element": {"Co 3d": 0.68, "In 5s": 0.045, "In 5p": 0.59}}, "structure": {"cell": {"a": 8.2, "b": 9.048, "c": 9.295}, "sites": [["Mg", "8l", 0, 0.2013, 0.1757], ["Mg", "8m", 0.2873, 0, 0.2502], ["Mg", "8n", 0.3141, 0.2836, 0], ["Co", "4e", 0.139, 0, 0], ["Co", "4i", 0, 0, 0.3829], ["In", "2b", 0, 0.5, 0.5], ["In", "2d", 0.5, 0, 0.5]], "relaxed_in": "r²SCAN", "starting_structure": "a calculated one from the Alexandria database"}, "ground_state": {"method": "r²SCAN", "program": "our DFT code", "energy_above_hull_meV_per_atom": 96, "magnetic_order": "ferromagnetic"}, "notes_on_the_results": {"notes": ["Within 1.5 eV of the Fermi level the density of states, per eV and atom and averaged over about 0.1 eV, is highest (0.85) at −1.00 eV. Within 1.5 eV of the Fermi level it is lowest (0.37) at +0.10 eV.", "The rest of the states lies in shells that aren't named, such as most elements' outer s, or in no orbital, as between the atoms. At the Fermi level it is so large that the named shells are a poor description. Most metals' empty p shells aren't projected on, so their neighbours' counts and shares take in part of that weight."]}, "run_times": {"this_property": ["Our DFT code, r²SCAN single point with density of states (18 atoms, 6×6×6 k-mesh, 11×11×11 k-mesh for the density of states, spin-polarised): 1.9 min on 16 vCPUs (AMD EPYC)."]}}